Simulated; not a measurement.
{"formula": "Cs2La2CeSe6", "space_group": "C2/m", "property": "relaxed structure and formation energy", "method": {"name": "r²SCAN+rVV10", "program": "dft", "known_error": "On compounds with a large volume per atom in our tests, it missed measured formation enthalpies by 0.06 eV per atom and volumes by 1.7% on average. Its competing phases and elements may have used any of our builds. Put on one zero, their energies agreed within 0.13 meV per atom in nine of ten, but about one magnetic run in fifty ended in another state."}, "notes": ["A learned potential took the relaxation's first steps, and DFT finished it. No distortion of lower symmetry was looked for, except any that an order of spins or orbitals brings, so the crystal may be unstable against one.", "The hull is built from a list of measured and predicted phases of these elements, in the same method. Most of those were relaxed by a learned potential and then loosely by DFT, which in a few left the potential's cell as it was.", "A label such as Se1 counts that element's sites, in the structure's order.", "The formation energy is relative to bcc Cs, double hcp La, fcc Ce and trigonal Se.", "Our list of phases has no other structure of this formula, so none was compared.", "r²SCAN leaves the 4f electron of trivalent Ce at the Fermi level, which can make an insulator a metal. A partly filled 4f shell has several states in r²SCAN, and a calculation can end in one that is up to 0.1 eV per atom above the lowest.", "The gap in r²SCAN+rVV10 is typically 20 to 30% too narrow, by our tests."], "caution": "Some of these results are doubtful; see the notes after them.", "values": {"formation_energy_eV_per_atom": -2.006, "energy_above_hull_meV_per_atom": 49, "cohesive_energy_eV_per_atom": 4.79, "band_gap_eV": 1.2, "gap_is_direct": true, "least_direct_gap_eV": 1.2, "density_g_per_cm3": 4.64, "volume_Å3_per_atom": 37.69, "magnetic_order": "none", "dimensions_of_bonding": 3, "is_polar": false, "nearest_neighbours_Å": {"Ce–Se": 2.86, "La–Se": 3.01, "Cs–Se": 3.62}, "neighbours": {"Cs": "6 Se (2 at 3.62, 2 at 3.63 and 2 at 3.68 Å)", "La": "6 Se (4 at 3.01 and 2 at 3.02 Å) [LaSe₆ octahedron, angles 82 to 96°]", "Ce": "6 Se (2 at 2.86 and 4 at 2.87 Å) [CeSe₆ octahedron]", "Se1": "1 Ce at 2.86 Å, 2 La at 3.01 Å and 2 Cs at 3.62 Å", "Se2": "1 Ce at 2.87 Å, 2 La at 3.01 and 3.02 Å and 2 Cs at 3.63 and 3.68 Å"}, "lowest_mixture_of_other_formulas": [{"formula": "CsCeSe2", "space_group": "R-3m", "share_of_atoms": 0.364, "formation_energy_eV_per_atom": -2.023, "structure_is_by_analogy": true}, {"formula": "CsLaSe2", "space_group": "R-3m", "share_of_atoms": 0.364, "formation_energy_eV_per_atom": -2.095, "structure_is_by_analogy": true}, {"formula": "LaSe2", "space_group": "P2_1/c", "share_of_atoms": 0.273, "formation_energy_eV_per_atom": -2.043, "structure_is_from": "the Materials Project"}], "energy_above_that_mixture_meV_per_atom": 49}, "structure": {"cell": {"a": 7.567, "b": 13.026, "c": 8.796, "beta": 106.97}, "sites": [["Cs", "4g", 0, 0.1704, 0], ["La", "4h", 0, 0.3339, 0.5], ["Ce", "2c", 0, 0, 0.5], ["Se", "4i", 0.2533, 0, 0.3136], ["Se", "8j", 0.2228, 0.16, 0.6865]], "relaxed_in": "r²SCAN+rVV10", "before_relaxation": {"source": "a calculated one from the Alexandria database", "space_group": "C2/m", "cell": {"a": 7.65, "b": 13.157, "c": 8.897, "beta": 106.86}, "sites": [["Cs", "4g", 0, 0.1697, 0], ["La", "4h", 0, 0.3341, 0.5], ["Ce", "2c", 0, 0, 0.5], ["Se", "4i", 0.2549, 0, 0.3168], ["Se", "8j", 0.2214, 0.1607, 0.683]]}}, "notes_on_the_results": {"notes": ["Through its 6 Se, La shares edges with 3 La and 3 Ce. Through its 6 Se, Ce shares edges with 6 La. That count leaves out Cs.", "No moments survive from a start with parallel spins.", "The band gap is direct, at the zone-boundary point k = (0, 1, 0). The conduction bands are as low at the zone-boundary point k = (0.5, 0.5, −0.5), to within 0.01 eV. Here k is in the reciprocal axes of the conventional cell.", "Its Ce comes out tetravalent, with no moment, which is doubtful in a compound without N, O, F or Cl: in our tests Ce was trivalent in all 30 such compounds that had a gap and a measured structure, though most of their formulas ask for that. So the real crystal, if it exists, may have moments on Ce, and then a narrower gap or none, whatever the method's usual error."]}, "run_times": {"relaxation_and_ground_state": ["The learned potential PET-MAD, first guess at the structure, which DFT may not use (11 atoms): 9 s on 4 vCPUs (Intel Xeon).", "r²SCAN+rVV10 single point (11 atoms, 3×3×3 k-mesh, spin-polarised): 36 s on 4 vCPUs (Intel Xeon).", "r²SCAN+rVV10 relaxation, 2 runs (11 atoms): 15 s (100 k-points, 2 steps) and 16 s (3×3×3 k-mesh, 5 steps) on 16 vCPUs (Intel Xeon).", "r²SCAN+rVV10 single point with band energies, 2 runs (11 atoms, 3×3×3 k-mesh): 16 s (bands at 32 k-points) and 23 s (bands at 78 k-points) on 16 vCPUs (Intel Xeon).", "Together these used 22 vCPU-minutes."]}}